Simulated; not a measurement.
{"formula": "PdTe", "space_group": "P6_3/mmc", "property": "orbital make-up of the electronic states", "method": {"name": "r²SCAN, with Löwdin's projections of the states", "program": "our DFT code", "known_error": "In our tests on 61 crystals, our DFT code and VASP agreed within 0.05 eV on a centre and 1 point on a share nine times in ten, but another choice of orbitals often changes a share by 10 to 60% of itself, and typically moves a centre by 0.1 eV, or by 0.3 for an early metal's d and 0.7 for a metal's p."}, "notes": ["Our DFT code projects the states on free atoms' orbitals, made orthogonal by Löwdin's method, and our own script averages over energy, so counts and shares are approximate.", "A shell's centre is the mean energy of the middle 80% of its filled states, over all its element's atoms, and its marks are the means around their 10% and 90% points. Its count includes its share of the bonds, so a formally empty shell has one too.", "Energies are from the Fermi level, and states are counted down to −12 eV, or −17 for Te 5s and Te 5p. A shell may have gaps between its marks, so its centre is a mean and needn't be a level. Weight in a distant band can pull a mark far out, and the centre too.", "Densities of states are of both spins, and are converged to about 5%, except beside narrow peaks and in dips. Those at the Fermi level are averaged over about 0.1 eV, so beside a steep edge they take in its tail.", "The rest of the states lies in shells that aren't named, such as most elements' outer s, or in no orbital, as between the atoms. Most metals' empty p shells aren't projected on, so their neighbours' counts and shares take in part of that weight.", "These states are calculated without spin–orbit coupling, which would split Te 5p."], "caution": "The crystal's structure or ground state is in some doubt; see the notes after the results.", "values": {"filled_shells": {"Pd 4d": {"electrons_per_atom": 9.2, "centre_eV": -3.26, "lower_mark_eV": -5.1, "upper_mark_eV": -1.5}, "Te 5s": {"electrons_per_atom": 1.8, "centre_eV": -11.99, "lower_mark_eV": -12.9, "upper_mark_eV": -5.8}, "Te 5p": {"electrons_per_atom": 4.1, "centre_eV": -3.99, "lower_mark_eV": -6.1, "upper_mark_eV": -0.8}}, "states_at_the_fermi_level_per_eV_per_atom": 0.53, "mean_states_per_eV_per_atom_in_ranges_from_the_fermi_level": {"−1.5 to 0 eV": 0.6, "−0.3 to 0 eV": 0.35, "0 to 0.3 eV": 0.62, "0 to 1.5 eV": 0.58}, "shares_at_the_fermi_level_percent": {"Te 5p": 56, "Pd 4d": 33, "Te 5s": 5, "the rest": 6}, "states_at_the_fermi_level_per_eV_per_atom_of_its_element": {"Pd 4d": 0.35, "Te 5s": 0.049, "Te 5p": 0.59}}, "structure": {"cell": {"a": 4.183, "c": 5.739}, "sites": [["Pd", "2a", 0, 0, 0], ["Te", "2c", "1/3", "2/3", 0.25]], "relaxed_in": "r²SCAN", "starting_structure": "a measured one from the Crystallography Open Database"}, "ground_state": {"method": "r²SCAN", "program": "our DFT code", "energy_above_hull_meV_per_atom": 23, "magnetic_order": "none"}, "notes_on_the_results": {"notes": ["Within 1.5 eV of the Fermi level the density of states, per eV and atom and averaged over about 0.1 eV, is highest (0.79) at the lower end of that range. Within 1.5 eV of the Fermi level it is lowest (0.33) at −0.15 eV.", "The remaining notes are on the crystal's structure and ground state.", "Learned potentials relaxed some other structures of this formula and put them higher, and DFT didn't calculate them, so one may still be lower."]}, "run_times": {"this_property": ["Our DFT code, r²SCAN single point with density of states (4 atoms, 600 k-points, 3,888-point k-mesh for the density of states): 12 s on 4 vCPUs (AMD EPYC)."]}}